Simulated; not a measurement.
{"formula": "YNbO4", "space_group": "I4_1/a", "property": "electronic permittivity and Born charges", "method": {"name": "HSE06 perturbation theory, with the ions held, on the structure from r²SCAN", "program": "dft", "known_error": "In our tests of HSE06 on 19 crystals without moments, the electronic permittivity was typically 2% from the measured one, and at worst 35% too low."}, "notes": ["The indices and the reflectance, at normal incidence, hold well below the gap and above the vibrations, and the polarisability is by Clausius and Mossotti's relation. A single permittivity is a mean over directions, and the single index and the reflectance follow from the mean electronic permittivity. The principal indices are listed lowest first, and the birefringence is their spread.", "Tensors have x along a and y in the plane of a and b, and a Born tensor is that of the atom at its site's listed position, with a row for each direction of the field.", "The structure's stability wasn't tested in HSE06.", "The remaining notes are on the crystal's structure and ground state.", "A measured crystal that otherwise matches it is reported with a distortion to a lower symmetry, which the calculated one lacks.", "In a wide-gap oxide of Ti, V, Nb, Ta, Mo or W, the gap in r²SCAN is typically 0 to 15% below the measured edge of absorption, by our tests."], "structure": {"origin_choice": 2, "cell": {"a": 5.198, "c": 10.983}, "sites": [["Y", "4a", 0, 0.25, 0.125], ["Nb", "4b", 0, 0.25, 0.625], ["O", "16f", 0.1774, 0, 0.2853]], "relaxed_in": "r²SCAN", "starting_structure": "a calculated one from the Materials Project"}, "values": {"electronic_permittivity": 4.16, "refractive_index": 2.04, "principal_refractive_indices": [2.002, 2.058, 2.058], "birefringence": 0.056, "reflectance_below_the_gap": 0.117, "electronic_polarisability_Å3_per_formula_unit": 9.08, "electronic_permittivity_tensor": [[4.23, 0, 0], [0, 4.23, 0], [0, 0, 4.01]], "born_charges_e": [{"site": "Y", "mean": 4.24, "tensor": [[4.39, 0.25, 0], [-0.25, 4.39, 0], [0, 0, 3.94]]}, {"site": "Nb", "mean": 5.39, "tensor": [[5.49, -0.28, 0], [0.28, 5.49, 0], [0, 0, 5.19]]}, {"site": "O", "mean": -2.41, "tensor": [[-2.25, -0.85, 0.52], [-0.87, -2.69, 0.72], [0.4, 0.8, -2.28]]}]}, "ground_state": {"method": "r²SCAN", "program": "dft", "energy_above_hull_meV_per_atom": 0, "magnetic_order": "none"}, "run_times": {"this_property": ["HSE06 single point (12 atoms, 16 k-points): 7 s on 16 vCPUs (AMD EPYC).", "HSE06 DFPT permittivity and Born charges with their ground state (12 atoms, 16 k-points): 1.9 min on 16 vCPUs (AMD EPYC).", "Together these used 33 vCPU-minutes."]}}